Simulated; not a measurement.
{"formula": "Cu2V2O7", "space_group": "C2/c", "property": "effective masses", "method": {"name": "r²SCAN without spin–orbit coupling or phonons, as the bare bands' conductivity masses, averaged over each edge's carriers at 300 K", "program": "The DFT code and BoltzTraP2 26.3.1"}, "notes": ["A carrier's mass is the harmonic mean over directions.", "The distance to the next band is the least at one k-point, among the states within 0.1 eV of the edge.", "The moments are held in their order, which a real crystal may have lost at 300 K. Another order, even of nearly the same energy, can halve or double a heavy mass.", "Coordinates of k are in the reciprocal axes of the conventional cell.", "The remaining notes are on the crystal's structure and ground state.", "r²SCAN can choose the wrong magnetic order, or give one to a crystal that really has none."], "caution": "Some of these results are doubtful; see the notes after them.", "structure": {"cell": {"a": 7.75, "b": 7.951, "c": 10.087, "beta": 109.85}, "sites": [["Cu", "8f", 0.1888, 0.0714, 0.4856], ["V", "8f", 0.2211, 0.2799, 0.7861], ["O", "4e", 0, 0.6304, 0.25], ["O", "8f", 0.1236, 0.0899, 0.1026], ["O", "8f", 0.2261, 0.0955, 0.8633], ["O", "8f", 0.2396, 0.2511, 0.3731]], "relaxed_in": "r²SCAN", "starting_structure": "a measured one from the Crystallography Open Database"}, "values": {"electron_mass_mₑ": 3.6, "electron_masses_by_direction_mₑ": {"at 4° from c": 2.4, "along b": 2.9, "at 4° from the normal to the bc plane": 14}, "electron_density_of_states_mass_mₑ": 5.2, "effective_density_of_conduction_states_at_300_K_per_cm3": 3e+20, "conduction_bottom_at": "near k = (0.25, 0, −0.48)", "distance_to_the_next_conduction_band_of_its_spin_eV": 0.05, "hole_mass_mₑ": 12, "hole_masses_by_direction_mₑ": {"at 7° from the normal to the bc plane": 8.8, "along b": 14, "at 7° from c": 15}, "hole_density_of_states_mass_mₑ": 7.6, "effective_density_of_valence_states_at_300_K_per_cm3": 5.2e+20, "valence_top_at": "zone-boundary point k = (0, 1, 0)", "distance_to_the_next_valence_band_of_its_spin_eV": 0.0}, "ground_state": {"method": "r²SCAN", "program": "dft", "energy_above_hull_meV_per_atom": 0, "magnetic_order": "antiferromagnetic"}, "notes_on_the_results": {"notes": ["HSE06 puts the conduction bottom at zone-boundary point k = (0, 0, 0.5), so the electrons' masses may differ from these.", "The gap of these bands, 1.36 eV, is well under HSE06's, 3.57, but HSE06 can overstate the gaps of such compounds, so either may be the nearer.", "The remaining notes are on the crystal's structure and ground state.", "Without a U, the gap in r²SCAN of a compound with moments on an open d shell can be several times too narrow."], "on_the_method": {"known_error": "We have no test on magnets or on bands as narrow as its electrons' and holes', whose masses depend strongly on the functional, and whose real carriers often hop as small polarons."}}, "run_times": {"this_property": ["r²SCAN single point with band energies, 6 runs (22 atoms, 144 k-points, spin-polarised): from 59 s (bands at 1 k-point) to 4.7 min (bands at 320 k-points) on 16 vCPUs, summing to 16 min.", "BoltzTraP2, band interpolation and Boltzmann transport (22 atoms, 18 bands, 342 irreducible k-points): 9 s on 4 vCPUs (Intel Xeon).", "Together these used 4.2 vCPU-hours."]}}